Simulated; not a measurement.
{"formula": "CaCrO(AsO4)", "space_group": "C2/c", "property": "magnetic ordering temperature, exchange couplings and magnons", "method": {"name": "r²SCAN+U (U = 1 eV on Cr) fit to collinear orders' energies, with a classical Monte Carlo", "program": "The DFT code and UppASD 6.0.2", "known_error": "On oxides and fluorides with a U it was mostly too low, and came within a quarter of the measured ordering temperature for 7 of 9 in our first test but only 1 of 11 in a second, where it gave 0.1 to 2 times the measured one, and it was far too high for a ferromagnetic iodide."}, "notes": ["The couplings are from the energies of collinear orders, with the relaxed crystal held. 16 runs were made, in cells of up to 32 atoms. The k-meshes have 24 to 48 points.", "The magnons are from linear spin-wave theory without anisotropy.", "The Curie–Weiss temperature is much rougher than an ordering temperature, and can have the wrong sign where couplings compete.", "A coupling's neighbours are the number of such pairs that an atom of its first site has, on average.", "With the same couplings, quantum spins S would have mean-field and Curie–Weiss temperatures (S + 1)/S times as large as these classical ones.", "With a U the couplings and magnons may still be too strong. Classical spins order too low, which can hide that in the temperature.", "The remaining notes are on the crystal's structure and ground state.", "In our tests on oxides, the gap in r²SCAN with a U missed measured ones by 0.5 eV on average, and was about as often too wide as too narrow.", "r²SCAN+U can choose the wrong magnetic order, or give one to a crystal that really has none."], "caution": "Some of these results are doubtful; see the notes after them.", "values": {"neel_temperature_K": 34, "mean_field_temperature_K": 133, "curie_weiss_temperature_K": -121, "model_keeps_the_order": true, "magnon_bandwidth_meV": 24, "fastest_magnon_speed_km_per_s": 12, "slowest_magnon_speed_km_per_s": 1.0, "mean_spins_with_what_they_induce_μB": {"Cr": 3.0}, "chief_couplings": [{"pair": "Cr–Cr", "distance_Å": 3.53, "neighbours": 2, "spins": "opposed", "J_meV": -16.7}, {"pair": "Cr–Cr", "distance_Å": 5.53, "neighbours": 2, "spins": "opposed", "J_meV": 0.27}, {"pair": "Cr–Cr", "distance_Å": 5.53, "neighbours": 2, "spins": "opposed", "J_meV": -0.16}, {"pair": "Cr–Cr", "distance_Å": 5.8, "neighbours": 4, "spins": "parallel", "J_meV": 0.5}, {"pair": "Cr–Cr", "distance_Å": 6.18, "neighbours": 2, "spins": "opposed", "J_meV": 0.18}, {"pair": "Cr–Cr", "distance_Å": 7.06, "neighbours": 2, "spins": "parallel", "J_meV": -0.23}]}, "structure": {"cell": {"a": 6.677, "b": 8.818, "c": 7.062, "beta": 113.59}, "sites": [["Ca", "4e", 0, 0.3224, 0.25], ["Cr", "4a", 0, 0, 0], ["As", "4e", 0, 0.681, 0.25], ["O", "4e", 0, 0.075, 0.25], ["O", "8f", 0.1094, 0.2115, 0.6162], ["O", "8f", 0.181, 0.4362, 0.9255]], "relaxed_in": "r²SCAN+U (U = 1 eV on Cr)", "starting_structure": "a calculated one from the Alexandria database"}, "ground_state": {"method": "r²SCAN+U", "program": "dft", "energy_above_hull_meV_per_atom": 45, "magnetic_order": "antiferromagnetic"}, "notes_on_the_results": {"notes": ["They are fitted to E = −Σ J e·e over pairs of unit vectors, so a positive J favours parallel spins. There are 7 couplings, out to 7.1 Å, which take in those of longer bonds. Of the couplings, 1 is too small to tell from none, and taken as none. The fit misses the energies by 0.07 meV per spin, where those energies span 35 meV per spin.", "All of one atom's couplings add up to: Cr +34.5 meV. In such a sum each counts as positive where it favours this order. In the model, parallel spins lie 33 meV per spin above this order, with the structure held.", "In the model this order is stable against every small turn, so no spiral, canting or other order lies lower.", "In one direction its order has next to no stiffness, since its layers or chains are hardly coupled or since couplings cancel, and a lone layer or chain of such spins never quite orders. So the Monte Carlo's figure is only an estimate: the temperature at which the order spreads across the finite sample that was simulated, or across one of its layers. Whether and where the real crystal orders would depend on its anisotropy and on quantum fluctuations, which are left out."]}, "run_times": {"this_property": ["r²SCAN+U single point, 14 runs (32 atoms, spin-polarised): from 10 s (24 k-points) to 22 s (30 k-points) on 16 vCPUs (AMD EPYC), summing to 3.7 min.", "r²SCAN+U single point, 2 runs (16 atoms, 48 k-points, spin-polarised): 18 to 22 s each on 4 vCPUs (AMD EPYC).", "UppASD, classical Heisenberg Monte Carlo temperature scan with the model's ground state and spin waves (4 spins and 28 couplings per cell, supercells of some thousands of spins): 29 s on 16 vCPUs (AMD EPYC).", "Together these used 69 vCPU-minutes."]}}